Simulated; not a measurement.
{"material": "amorphous SiO₂/largely crystalline HfO₂ with an oxide layer of 50% Li and 50% P", "family": "dipole layers between amorphous silica and largely crystalline hafnia", "design": {"dopant": "Li", "codopant": "P", "share": 50}, "added_cations_1e14_per_cm2": {"Li": 3.63, "P": 3.63}, "method": "Learned potentials made this structure. NEP89 quenched the two films, and PET-MAD relaxed them, and then, with every mass set to 25 u, melted the middle of the stack at 5000 K, held it at 3200 K for 4.5 ps, cooled it to 1400 K in 9 ps and then to 100 K, and relaxed it. r²SCAN at 500 eV (PAW, Γ point, dipole correction) then relaxed it for up to 12 steps, towards 0.12 eV/Å. Atoms tagged 0 stayed where the potentials put them, and those tagged 2 moved as one body. The undoped stacks' and crystalline oxides' values were calculated beforehand in the DFT code, with the same PAW files. A threshold shift is the vacuum step of a blank, which is the same stack with a layer of HfO₂, less this stack's. In trials with P alone, no chain of bonds joined the silica to the hafnia in 3 of 16 cells. The shift of such a cell is that of two separate faces with the oxide between them, and not of a bonded gate stack.", "check_against_measurements": "This method missed its check: for six elements, differences between mean shifts were 0.32 V off, where 0.25 was allowed and predicting no change gives 0.44. That supports a large change's direction, and not its size. The other quantities are unchecked. No measured shift was compared for Li. No measured shift was compared for P.", "limits": "There is no silicon channel, gate metal or fixed charge, and the layer was put at the interface by hand. The potentials have no explicit long-range electrostatics. PET-MAD's energies favour large dipoles more than r²SCAN's do, so it probably exaggerates differences between layers. The slab's free faces can set its gap. The melt's height is fixed by an assumed volume for each oxide, which the added thickness mostly repeats.", "note": "This is one small glass. Its step scatters from glass to glass by 0.6 to 1.2 V, depending on the layer, so only the mean of many is a prediction. A state's shares are as the DFT code divides it among the atoms, and another division would give other shares.", "zero_of_the_shifts": "The blank only adds HfO₂ to HfO₂, which should shift nothing, yet its vacuum step lies 0.26 ± 0.05 V from that of the stack with no layer, for an unknown cause. So the zero of these shifts is unsure by about that much, and those from the blank were mostly more negative than the measured ones.", "threshold_shift_of_all_cells_V": {"mean": -0.717, "standard_error": 0.1, "cells": 127, "mean_from_the_stack_with_no_layer": -0.445}, "r2SCAN": {"vacuum_step_hafnia_less_silica_eV": -1.216, "slab_gap_eV": 4.415, "highest_filled_state_shares": {"O": 0.94, "Si": 0.05, "Hf": 0.0, "P": 0.0, "Li": 0.0}, "lowest_empty_state_shares": {"O": 0.4, "Si": 0.0, "Hf": 0.6, "P": 0.0, "Li": 0.0}, "threshold_shift_V": 0.482, "largest_force_left_eV_per_angstrom": 0.107, "dopants": {"Li": {"effective_coordination_number": 3.56, "oxygen_bond_angstrom": 1.995, "share_of_its_oxygens_on_Si": 0.31, "share_of_its_oxygens_on_Hf": 0.62}, "P": {"effective_coordination_number": 3.79, "oxygen_bond_angstrom": 1.533, "share_of_its_oxygens_on_Si": 0.33, "share_of_its_oxygens_on_Hf": 0.47}}, "Si_O_Si_bridges": 44, "oxygens_on_one_Si": 9, "O_O_bonds": 0}, "structure_from_the_learned_potentials": {"cell_angstrom": [10.5, 10.5, 29.0], "elements": "O O Si O O O O O O O Si O O O Si Si O O Si Si O O Si Si O O Si O Si Si O Si Si Si Si Si O Si Si O Si O Si O O O O O Si O O O O O O Si O O O O O O O Si O O Si O O O O O O Hf Hf Hf O O O Hf O O O O O Hf O O O Hf Hf Hf O O O Hf O O O O O Hf O O O O O O O Hf O O O O Hf O Hf O O Hf Hf O O O Hf O O O O O Hf O Hf Hf Hf Hf O Hf O O O Hf O Hf P O O Li O Li O P Li P Li O O O O O O O P O", "tags": "10100010110100101111011010000011100011111111101011110000100000100001011122112221211122111112122221211212212122121111121221112222222111121112222111111111111111111111", "positions_angstrom": [[8.743, 9.182, 10.15], [10.096, 2.97, 6.282], [1.478, 9.44, 11.467], [10.276, 7.886, 8.405], [8.275, 9.634, 7.762], [0.673, 5.413, 7.524], [7.88, 4.132, 10.606], [6.567, 9.819, 5.617], [1.141, 6.362, 9.96], [1.684, 0.196, 12.618], [7.968, 6.648, 6.631], [9.995, 5.808, 18.035], [10.433, 0.871, 7.826], [6.603, 4.826, 8.623], [5.586, 8.059, 10.769], [10.237, 1.318, 6.272], [6.313, 2.904, 12.689], [9.805, 0.308, 14.172], [7.774, 10.365, 10.793], [1.776, 5.35, 11.037], [8.426, 7.992, 5.775], [3.912, 2.278, 11.337], [4.214, 4.73, 14.65], [3.906, 7.888, 8.181], [0.431, 4.816, 11.848], [9.047, 0.356, 5.648], [1.273, 0.52, 8.658], [5.052, 3.951, 6.801], [8.095, 9.594, 6.149], [8.754, 8.41, 8.714], [5.291, 4.535, 11.001], [3.518, 7.336, 12.851], [3.151, 2.694, 9.928], [2.573, 0.771, 6.118], [4.541, 2.48, 7.252], [5.128, 10.182, 6.282], [2.632, 8.404, 11.763], [0.52, 9.978, 13.568], [8.192, 0.275, 13.996], [7.678, 9.368, 14.779], [6.607, 5.114, 10.22], [4.994, 7.699, 12.223], [4.91, 3.383, 12.092], [2.52, 4.16, 10.192], [3.945, 3.734, 13.355], [2.347, 10.496, 7.553], [6.349, 9.531, 10.671], [4.578, 6.407, 8.032], [8.826, 2.924, 10.012], [10.07, 2.639, 11.047], [6.575, 6.741, 10.47], [8.067, 1.388, 10.057], [7.896, 7.128, 8.2], [5.435, 1.147, 6.964], [3.135, 2.264, 6.456], [9.962, 4.317, 7.244], [9.251, 3.443, 13.217], [4.354, 2.448, 8.859], [2.32, 7.533, 7.942], [6.473, 6.124, 6.274], [8.878, 5.3, 6.521], [1.109, 0.936, 5.437], [4.375, 8.263, 9.683], [0.96, 6.769, 8.418], [9.624, 3.639, 8.691], [4.681, 8.892, 7.167], [5.628, 5.337, 7.424], [1.895, 1.815, 9.42], [3.78, 10.468, 5.358], [0.124, 8.968, 12.336], [1.151, 2.756, 13.042], [1.207, 9.947, 9.929], [5.791, 5.716, 21.631], [7.046, 2.214, 23.213], [8.812, 4.12, 18.168], [5.937, 2.125, 19.541], [8.514, 5.718, 21.818], [5.792, 2.214, 21.631], [5.754, 0.465, 23.588], [3.471, 7.338, 18.219], [5.752, 7.471, 23.587], [7.037, 0.458, 19.183], [9.987, 0.503, 20.028], [9.891, 7.418, 20.022], [0.499, 3.966, 23.579], [9.631, 7.466, 22.106], [3.134, 10.327, 16.032], [4.652, 7.364, 19.961], [7.428, 5.78, 18.005], [3.468, 0.597, 17.96], [7.444, 3.546, 14.174], [7.048, 9.213, 23.213], [4.556, 0.496, 19.956], [3.267, 2.217, 21.827], [5.795, 9.211, 21.629], [9.629, 3.966, 22.105], [0.5, 0.466, 23.58], [7.163, 7.655, 19.648], [8.516, 9.215, 21.819], [4.776, 5.751, 17.916], [7.936, 0.102, 12.398], [4.378, 7.469, 22.117], [1.888, 0.203, 19.127], [8.196, 7.464, 23.636], [2.941, 3.966, 23.639], [9.838, 9.113, 18.031], [5.753, 3.968, 23.588], [4.66, 3.997, 19.889], [8.194, 3.966, 23.631], [1.791, 9.215, 23.212], [8.592, 7.223, 15.955], [0.499, 7.466, 23.58], [1.171, 9.279, 14.903], [7.6, 1.584, 14.699], [6.04, 5.694, 19.492], [1.908, 7.652, 19.452], [0.71, 2.171, 19.354], [0.542, 5.71, 21.623], [4.769, 2.198, 17.894], [1.792, 5.714, 23.211], [7.048, 5.716, 23.212], [2.226, 5.686, 17.932], [2.206, 2.249, 17.806], [5.806, 4.473, 15.02], [9.63, 0.467, 22.107], [3.264, 9.219, 21.827], [2.94, 0.467, 23.642], [3.265, 5.718, 21.825], [0.539, 2.214, 21.625], [8.196, 0.465, 23.634], [4.38, 0.467, 22.118], [8.166, 5.658, 13.979], [8.7, 7.458, 18.305], [0.556, 9.252, 19.551], [5.943, 9.284, 19.483], [4.381, 3.969, 22.116], [8.629, 4.507, 16.021], [3.355, 3.944, 18.045], [4.459, 9.197, 18.088], [0.541, 9.211, 21.625], [8.512, 2.215, 21.818], [1.793, 2.216, 23.211], [2.939, 7.466, 23.64], [0.867, 5.707, 19.515], [2.653, 9.029, 15.359], [3.418, 8.636, 14.107], [3.833, 6.242, 14.177], [1.798, 5.818, 15.892], [9.905, 4.057, 19.945], [6.111, 5.79, 16.412], [1.9, 3.907, 19.616], [9.081, 5.789, 15.172], [2.662, 1.852, 12.91], [7.284, 8.267, 15.801], [8.843, 0.446, 18.41], [2.792, 6.038, 12.037], [7.31, 8.81, 17.243], [0.051, 5.922, 15.096], [3.34, 4.319, 15.959], [6.085, 7.481, 15.471], [2.598, 7.899, 16.396], [9.745, 2.34, 18.005], [0.008, 3.396, 12.372], [7.189, 3.685, 19.306]]}, "structure_after_r2SCAN": {"cell_angstrom": [10.5, 10.5, 29.0], "elements": "O O Si O O O O O O O Si O O O Si Si O O Si Si O O Si Si O O Si O Si Si O Si Si Si Si Si O Si Si O Si O Si O O O O O Si O O O O O O Si O O O O O O O Si O O Si O O O O O O Hf Hf Hf O O O Hf O O O O O Hf O O O Hf Hf Hf O O O Hf O O O O O Hf O O O O O O O Hf O O O O Hf O Hf O O Hf Hf O O O Hf O O O O O Hf O Hf Hf Hf Hf O Hf O O O Hf O Hf P O O Li O Li O P Li P Li O O O O O O O P O", "tags": "10100010110100101111011010000011100011111111101011110000100000100001011122112221211122111112122221211212212122121111121221112222222111121112222111111111111111111111", "positions_angstrom": [[8.74, 9.227, 10.129], [10.096, 2.97, 6.282], [1.422, 9.463, 11.397], [10.276, 7.886, 8.405], [8.275, 9.634, 7.762], [0.673, 5.413, 7.524], [7.91, 4.2, 10.605], [6.567, 9.819, 5.617], [1.114, 6.368, 9.953], [1.675, 0.276, 12.448], [7.968, 6.648, 6.631], [10.12, 6.062, 17.664], [10.433, 0.871, 7.826], [6.603, 4.826, 8.623], [5.612, 8.123, 10.717], [10.237, 1.318, 6.272], [6.312, 2.967, 12.586], [9.795, 0.539, 14.013], [7.767, 10.449, 10.686], [1.812, 5.362, 10.986], [8.426, 7.992, 5.775], [3.917, 2.31, 11.314], [4.224, 4.896, 14.485], [3.906, 7.888, 8.181], [0.488, 4.815, 11.811], [9.047, 0.356, 5.648], [1.273, 0.52, 8.658], [5.052, 3.951, 6.801], [8.095, 9.594, 6.149], [8.754, 8.41, 8.714], [5.287, 4.607, 10.926], [3.502, 7.434, 12.722], [3.145, 2.695, 9.908], [2.573, 0.771, 6.118], [4.541, 2.48, 7.252], [5.128, 10.182, 6.282], [2.559, 8.41, 11.653], [0.488, 10.164, 13.438], [8.185, 0.498, 13.838], [7.662, 9.567, 14.508], [6.633, 5.176, 10.2], [4.997, 7.798, 12.161], [4.909, 3.453, 12.003], [2.525, 4.169, 10.126], [3.943, 3.872, 13.232], [2.347, 10.496, 7.553], [6.35, 9.604, 10.599], [4.578, 6.407, 8.032], [8.818, 2.964, 9.99], [10.052, 2.644, 11.034], [6.601, 6.802, 10.441], [8.052, 1.455, 9.927], [7.896, 7.128, 8.2], [5.435, 1.147, 6.964], [3.135, 2.264, 6.456], [9.962, 4.317, 7.244], [9.29, 3.519, 13.173], [4.354, 2.448, 8.859], [2.32, 7.533, 7.942], [6.473, 6.124, 6.274], [8.878, 5.3, 6.521], [1.109, 0.936, 5.437], [4.379, 8.3, 9.66], [0.96, 6.769, 8.418], [9.624, 3.639, 8.691], [4.681, 8.892, 7.167], [5.628, 5.337, 7.424], [1.898, 1.795, 9.439], [3.78, 10.468, 5.358], [0.073, 9.063, 12.297], [1.169, 2.754, 13.012], [1.143, 9.918, 9.863], [5.923, 5.982, 21.272], [7.177, 2.48, 22.853], [8.932, 4.374, 17.833], [6.075, 2.368, 19.184], [8.646, 5.984, 21.458], [5.923, 2.48, 21.271], [5.885, 0.731, 23.228], [3.582, 7.59, 17.924], [5.884, 7.736, 23.227], [7.163, 0.708, 18.819], [10.1, 0.761, 19.661], [10.003, 7.673, 19.66], [0.631, 4.232, 23.22], [9.762, 7.732, 21.746], [3.22, 10.594, 15.727], [4.786, 7.63, 19.624], [7.546, 6.036, 17.678], [3.598, 0.85, 17.649], [7.454, 3.713, 14.006], [7.18, 9.478, 22.853], [4.682, 0.757, 19.599], [3.398, 2.483, 21.467], [5.926, 9.477, 21.27], [9.76, 4.232, 21.745], [0.631, 0.731, 23.22], [7.294, 7.905, 19.323], [8.647, 9.481, 21.459], [4.887, 6.005, 17.591], [7.928, 0.33, 12.253], [4.51, 7.735, 21.758], [2.009, 0.42, 18.781], [8.327, 7.73, 23.276], [3.072, 4.232, 23.28], [9.938, 9.363, 17.664], [5.884, 4.234, 23.228], [4.782, 4.251, 19.562], [8.325, 4.232, 23.272], [1.922, 9.481, 22.853], [8.623, 7.437, 15.594], [0.63, 7.732, 23.22], [1.177, 9.546, 14.783], [7.591, 1.773, 14.602], [6.161, 5.949, 19.145], [2.019, 7.91, 19.147], [0.816, 2.416, 19.002], [0.674, 5.976, 21.264], [4.888, 2.455, 17.557], [1.924, 5.98, 22.852], [7.179, 5.982, 22.853], [2.345, 5.94, 17.639], [2.32, 2.482, 17.532], [5.826, 4.683, 14.82], [9.761, 0.733, 21.747], [3.395, 9.484, 21.467], [3.071, 0.732, 23.282], [3.396, 5.984, 21.466], [0.67, 2.48, 21.265], [8.327, 0.73, 23.275], [4.512, 0.733, 21.758], [8.176, 5.839, 13.637], [8.819, 7.704, 17.958], [0.661, 9.506, 19.19], [6.081, 9.525, 19.12], [4.512, 4.234, 21.756], [8.678, 4.748, 15.704], [3.454, 4.178, 17.798], [4.575, 9.443, 17.753], [0.672, 9.477, 21.265], [8.644, 2.481, 21.459], [1.924, 2.481, 22.852], [3.07, 7.732, 23.28], [0.97, 5.978, 19.167], [2.678, 9.281, 15.142], [3.408, 8.82, 13.905], [3.764, 6.409, 14.091], [1.81, 6.024, 15.613], [10.004, 4.329, 19.594], [6.18, 6.028, 16.132], [1.99, 4.165, 19.314], [9.109, 6.003, 14.809], [2.71, 1.884, 12.875], [7.304, 8.452, 15.51], [8.973, 0.712, 18.022], [2.87, 6.076, 11.912], [7.362, 9.005, 16.945], [0.076, 6.147, 14.719], [3.347, 4.457, 15.757], [6.097, 7.68, 15.196], [2.609, 8.185, 16.203], [9.868, 2.608, 17.64], [0.044, 3.41, 12.331], [7.298, 3.934, 18.948]]}, "run_times": ["melt and quench of 2 cells with the learned potential PET-MAD, 64 runs (164 atoms): 2,331 to 5,961 s each on 4 vCPUs (AMD EPYC, Intel Xeon).", "r²SCAN relaxation, 128 runs (164 atoms): 110 to 1,378 s each on 16 vCPUs (AMD EPYC, Intel Xeon).", "HSE06 single point, 4 runs (164 atoms): 411 to 694 s each on 16 vCPUs (AMD EPYC, Intel Xeon)."]}